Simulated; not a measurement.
{"step": "CH3N(CH2)CHCH* → CH3N(CH)CHCH* + H*", "face": "CoSi₂(110)", "about": "Part of a network of reactions for the thermal atomic layer deposition of CoSi2 on itself. The slab was cut from the crystal at rev-vdW-DF2's lattice (a = 5.349 Å), and is 7.6 Å thick, with its lowest 60% of atoms held and Co and Si outermost. In rev-vdW-DF2 its surface energy is 16% above that of the lowest face that was tried, (111), at chemical potentials midway between those of the film's equilibria with its two neighbouring solids. In rev-vdW-DF2's tests of this slab with Cl, CO and an adatom, a finer k-mesh than the energies' moved an energy of adsorption by up to 0.03 eV (1.8%), a wider cell (where the site was the same) by 0.02 eV (1.3%), and more held layers by 0.03 eV (1.8%), where the percentages are of those energies' mean size.", "method": "Plane-wave PAW DFT in our DFT code. rev-vdW-DF2 made the structures and vibrations, from starts that learned potentials proposed, and r²SCAN+rVV10, optB88-vdW and RPBE are single points on those structures. optB88-vdW is close kin to rev-vdW-DF2, so their agreement shows little, and RPBE has no dispersion, so it binds large fragments too weakly. A star marks what is adsorbed. Each fragment is alone in its cell on a clean face, where a film that grows is crowded and rough. Energies are electronic, with no zero-point energy unless they say so. The slab is Co30Si60, with its lowest 54 atoms held, in a cell of 1.21 nm² by 25 Å, with a dipole correction. Its k-mesh is 2×2 shifted for structures and 3×3 shifted for energies, which are extrapolated from a Gaussian smearing of 0.2 eV. Each energy had a search for lower electronic states. rev-vdW-DF2's also tested for a magnet, and the other methods have spin only where it found one. Wavenumbers are with the slab held still, so by the reduced mass the stretch of a bond to one of its atoms is too low, by up to about half where that atom is much the lighter. Reactants and products are each at their lowest found, and apart, from runs that aren't among those timed here. Atoms count as bonded within 1.22 times the sum of their covalent radii plus 0.1 Å, and hollows of different stacking aren't told apart.", "search": "The learned potential PET-MAD began 18 scans and 40 guesses with the bonds half made, and refined the lowest, which it also tried at 24 other places. Another learned potential climbed from 32 copies of the lowest tops. DFT tried 2 of the lowest paths, and a lower one may exist. Moves between sites and conformers are taken to be faster than the step. One calculator jumped between all these structures, which is the likely cause of any warning on its trajectory's energy.", "known_errors": ["Against 15 barriers of small molecules on Ru, Rh, Ir and NiAl, derived from measurements (three are those of functionals that match molecular beams, one of them RPBE), the mean absolute error was 0.41 eV (46% of the mean size) in rev-vdW-DF2, 0.50 (55%) in r²SCAN+rVV10, 0.35 (39%) in optB88-vdW and 0.16 (18%) in RPBE. On average rev-vdW-DF2 put the 7 from the gas 0.56 eV (77%) too low, the 5 splittings on the surface 0.29 eV (31%) too low and the 3 recombinations 0.28 eV (22%) too high. In rev-vdW-DF2, 29 differences between them of over 0.2 eV (0.87 on average) were 58% off, and 86% had the right sign. So rev-vdW-DF2 missed our pass mark (0.2 eV and 25%, with differences under 50% off and 85% right in sign). RPBE met it. Trends between faces are barely tested. No measured case had a halogen, a precursor or a large ligand, or was on Mo or a silicide.", "A random 162 steps were searched again on PET-MAD alone, about three times as hard and from another seed. In rev-vdW-DF2 its top was over 0.1 eV lower (about 14% of a typical barrier) in 24, and that much higher in 11. Only 10 of the lower ones were converged saddles that lead to the products, and those were at most 0.5 eV lower.", "As a test of the program alone, VASP made r²SCAN+rVV10 single points on the same structures for 1099 steps of smaller fragments without spin. Its barriers differed from our DFT code's by a mean 0.004 eV (0.6% of their mean size), and by at most 0.03."], "outcome": "The top is a saddle that was converged on DFT's forces, with a negative curvature along its mode. DFT relaxations from its two sides gave the structures before and after it. Those could stop at 0.05 eV/Å, so either may be a shelf and no true minimum.", "top_above_the_reactants_eV": {"rev-vdW-DF2": 0.53, "r²SCAN+rVV10": 0.54, "optB88-vdW": 0.59, "RPBE": 0.25, "range": "0.34 eV, 71% of their mean size (0.06 eV without RPBE)"}, "reaction_energy_eV": {"rev-vdW-DF2": 0.04, "r²SCAN+rVV10": -0.04, "optB88-vdW": 0.07, "RPBE": -0.26, "range": "0.33 eV, 322% of their mean size (0.11 eV without RPBE)", "signs": "differ"}, "rates": {"about": "By transition-state theory, at kT/h over the highest in free energy of the top and the two sides, with no tunnelling, diffusion or count of equivalent paths. Where two fragments meet, a constant is per site, and is to be multiplied by both coverages. The adsorbate's atoms vibrate harmonically on a rigid slab, with imaginary modes and those under 50 cm⁻¹ raised to that, which understates the entropy of what is loosely bound.", "°C": [200, 300, 400], "forward": {"rev-vdW-DF2_zero_point_change_to_the_top_eV": -0.12, "rev-vdW-DF2_prefactor_over_the_top_at_300_°C_per_s": "6.5e+13", "log10_rate_constant_per_s": {"rev-vdW-DF2": [9.3, 10.2, 10.8], "r²SCAN+rVV10": [9.2, 10.1, 10.7], "optB88-vdW": [8.7, 9.7, 10.4], "RPBE": [12.3, 12.6, 12.9], "range": [3.6, 2.9, 2.5], "range_without_RPBE": [0.6, 0.5, 0.4]}}, "backward": {"rev-vdW-DF2_zero_point_change_to_the_top_eV": -0.02, "rev-vdW-DF2_prefactor_over_the_top_at_300_°C_per_s": "9.7e+12", "log10_rate_constant_per_s": {"rev-vdW-DF2": [8.0, 8.9, 9.6], "r²SCAN+rVV10": [7.0, 8.1, 8.9], "optB88-vdW": [7.7, 8.7, 9.4], "RPBE": [7.8, 8.7, 9.4], "range": [1.0, 0.8, 0.7], "range_without_RPBE": [1.0, 0.8, 0.7]}}}, "in_rev-vdW-DF2": {"apart": {"CH3N(CH2)CHCH*": "C to 1 Co and 1 Si; C to 1 Co; N to 1 Si; C to 1 Si", "CH3N(CH)CHCH*": "C to 1 Co and 1 Si (×2)", "H*": "H to 1 Co and 1 Si"}, "along_the_path": {"before": {"eV_against_the_top_on_the_structures_mesh": -0.45, "parting_C6–H7_Å": 1.1, "bonded": "C to 1 Co and 1 Si; C to 1 Co; C to 1 Si"}, "top": {"eV_against_the_top_on_the_structures_mesh": 0.0, "parting_C6–H7_Å": 1.63, "bonded": "C to 1 Co and 1 Si (×2); H to 1 Co"}, "after": {"eV_against_the_top_on_the_structures_mesh": -0.46, "parting_C6–H7_Å": 2.83, "bonded": "C to 1 Co and 1 Si (×2); H to 1 Co and 1 Si"}}, "at_the_top": {"bonds_to_the_slab_Å": {"C1–Si(s)": [1.88], "C1–Co(s)": [2.13], "C6–Si(s)": [1.92], "C6–Co(s)": [2.07], "H7–Co(s)": [1.51]}, "own_bonds_Å": {"C1–C3": 1.41, "C3–N5": 1.34, "N5–C6": 1.43, "N5–C9": 1.46}, "bader_charge_e": -1.27, "bader_charges_e": {"C1": -0.79, "C3": 0.49, "N5": -1.13, "C6": -0.36, "C9": 0.34}, "work_function_eV": {"clean": 5.09, "with_it": 3.93}, "d_band_centre_of_the_bonded_atoms_when_clean_eV": -1.17, "largest_move_of_a_slab_atom_Å": 0.15, "wavenumbers_cm-1": "738i 62 117 152 208 257 312 325 348 431 547 565 605 706 794 877 898 954 1043 1106 1135 1154 1275 1292 1380 1400 1430 1458 1535 1908 2941 3000 3017 3022 3052 3061", "structure_Å": "C1 0.00 0.00 1.51; H2 -1.02 0.27 1.79; C3 0.86 -0.08 2.62; H4 0.48 0.26 3.59; N5 2.11 -0.55 2.68; C6 2.85 -1.04 1.55; H7 2.30 -2.58 1.54; H8 3.87 -1.28 1.88; C9 2.88 -0.43 3.91; H10 3.71 0.28 3.76; H11 2.23 -0.07 4.72; H12 3.30 -1.41 4.19; Co(s) 0.78 1.33 0.04; Si(s) 0.27 -0.99 -0.06; Co(s) 2.14 -2.30 0.07; Si(s) 2.70 0.02 -0.04"}}, "run_times": ["a search for a fragment's poses with the learned potential PET-MAD (102 atoms): 1,447 s on 16 vCPUs (Intel Xeon).", "a search for a step's saddles with the learned potential PET-MAD (102 atoms): 1,309 s on 16 vCPUs (Intel Xeon).", "rev-vdW-DF2 search for a saddle and its ends in our DFT code, with the learned potential PET-MAD choosing the steps (102 atoms): 760 s on 16 vCPUs (AMD EPYC).", "rev-vdW-DF2 relaxation of a slab in our DFT code (90 atoms): 25 s on 16 vCPUs (AMD EPYC).", "rev-vdW-DF2 single point on a slab in our DFT code, with a search for lower electronic states, 3 runs (90 to 102 atoms): 59 to 470 s each on 16 vCPUs (AMD EPYC, Intel Xeon).", "r²SCAN+rVV10 single point on a slab in our DFT code, with a search for lower electronic states, 2 runs (90 to 102 atoms): 132 to 223 s each on 16 vCPUs (AMD EPYC).", "optB88-vdW single point on a slab in our DFT code, with a search for lower electronic states, 2 runs (90 to 102 atoms): 56 to 154 s each on 16 vCPUs (AMD EPYC, Intel Xeon).", "RPBE single point on a slab in our DFT code, with a search for lower electronic states, 2 runs (90 to 102 atoms): 38 to 148 s each on 16 vCPUs (AMD EPYC, Intel Xeon).", "searches for saddles and their ends with a learned potential, and not DFT (102 atoms): 16 s on one shared H100.", "rev-vdW-DF2 force constants of an adsorbate by finite differences in our DFT code, 2 runs (102 atoms): 591 to 594 s each on 16 vCPUs (Intel Xeon)."]}